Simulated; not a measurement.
{"guest": "Cu", "face": "δ-Ni₂Si(100)", "about": "Cu in place of Ni, from the face inwards. That bears on whether it gathers at the face of a growing film of Ni2Si, or is buried in it. The face was cut from the crystal with a = 5.02, b = 3.71, c = 7.04 Å, with Ni outermost.", "method": "Plane-wave PAW DFT in VASP 6.6.1, with its usual datasets at 450 eV. rev-vdW-DF2 made the structures, from the proposals of the learned potential PET-MAD. RPBE, BEEF-vdW and r²SCAN+rVV10 are single points on those, with all lengths scaled to each one's own lattice. The face is an ideal one, in a small cell with no other defect, and energies are electronic unless they say otherwise. The slab is Ni40Si20, 11.9 Å thick with its lowest 24 atoms held, in a cell of 0.52 nm² by 25.6 Å. Its k-mesh is 3×3 for structures and 4×5 shifted for energies, which are extrapolated from a Gaussian smearing of 0.2 eV, and have a dipole correction. The slab's runs have no spin, and each state was tested for a magnet from one start in rev-vdW-DF2. As the clean slab relaxed, an atom moved by 0.44 Å from the ideal cut. Against rev-vdW-DF2's, lengths are +1.2% in RPBE, +0.7% in BEEF-vdW, -0.9% in r²SCAN+rVV10. The guest is counted from solid Cu, and the atom that it replaces from ferromagnetic solid Ni, which needn't be in equilibrium with this compound.", "search": "One Ni atom was replaced in each of 4 of its planes, which belong to 2 unlike sublattices. Energies are compared within each. At each site, PET-MAD relaxed 32 starts up to 1.5 Å off the site, and DFT the lowest one or two that stayed within 2.4 Å of it and left the other atoms on theirs. Any structure in which whole planes of the film had slid was set aside, even if lower, since these values are for the unfaulted film. The guest may be lower between the atoms, on top of the face, or where a neighbour has filled the site, none of which is sought here, and nor is any barrier.", "known_errors": ["Our check against measurements, mostly quoted ones, had only lone atoms in pure metals, with no halogen and only two on a lattice site. It added the interstitials' zero-point energies. For the deepest H's energy against the enthalpy of solution in the bulk, in 14 cases (H), rev-vdW-DF2 was off by a mean 0.11 eV (24% of their mean size), and by 21% in the changes between them, which met our mark. The first figure is 42% in RPBE, 52% in BEEF-vdW and 23% in r²SCAN+rVV10. For the face's state against the deepest, beside the enthalpy of segregation, in 15 cases (C, S, Si and H), rev-vdW-DF2 was off by a mean 0.29 eV (23% of their mean size), and by 56% in the changes between them, which missed our mark. The first figure is 25% in RPBE, 25% in BEEF-vdW and 30% in r²SCAN+rVV10. Those on a lattice site were off by 0.70 eV (50%) and 0.75 eV (79%), against measurements that we had marked beforehand as weak.", "In random samples, the differences between a case's states and tops moved by a mean 0.01 eV (1% of their mean size) and at most 0.10 eV, in 174 cases, with two more k-points each way in rev-vdW-DF2. Lone atoms' formation energies then moved by a mean 0.01 eV (1% of their mean size) and at most 0.14 eV, in 171 cases. The Bader charges' grid wasn't tested.", "Our DFT code, a second code with its own datasets, differed on the energies between states and tops by a mean 0.02 eV (1% of their mean size) and at most 0.14 eV, in 122 cases, and in r²SCAN+rVV10 by a mean 0.02 eV (1% of their mean size) and at most 0.15 eV, in 122 cases. It didn't repeat the formation energies.", "On lattice sites, a larger slab moved those differences in rev-vdW-DF2 by a mean 0.11 eV (13% of their mean size) and at most 0.53 eV, in 18 cases, and the formation energies by a mean 0.09 eV (5% of their mean size) and at most 0.59 eV, in 20 cases.", "Between the atoms, a larger slab moved those differences in rev-vdW-DF2 by a mean 0.08 eV (4% of their mean size) and at most 0.37 eV, in 9 cases, and the formation energies by a mean 0.05 eV (4% of their mean size) and at most 0.20 eV, in 9 cases.", "With three times the starts, on the same potential, 1 of 119 states and 1 of 15 tops were new or over 0.05 eV lower."], "sites": [{"site_under_the_outermost_atoms_Å": 0.0, "sublattice": "A", "the_guest_lies": "in the site", "formation_energy_eV": {"rev-vdW-DF2": 0.14, "RPBE": 0.15, "BEEF-vdW": 0.16, "r²SCAN+rVV10": 0.1, "range": "0.06 eV, 44% of their mean size", "signs": "agree"}, "energy_over_that_at_4.4_Å_eV": {"rev-vdW-DF2": -0.58, "RPBE": -0.55, "BEEF-vdW": -0.58, "r²SCAN+rVV10": -0.61, "range": "0.06 eV, 10% of their mean size", "signs": "agree"}, "in_rev-vdW-DF2": {"move_off_the_site_Å": 0.08, "height_over_the_clean_face's_outermost_atoms_Å": 0.07, "nearest_neighbours_Å": {"Si": [2.37, 2.38, 2.38], "Ni": [2.49, 2.49, 2.54, 2.61]}, "bader_charge_e": -0.01, "largest_move_of_a_film_atom_Å": 0.09, "it_and_its_neighbours_Å": "Cu 0.00 0.00 0.07; Si -1.99 -1.05 -0.66; Si 0.23 2.25 -0.68; Si 1.98 -1.08 -0.68; Ni -1.74 1.16 -1.28; Ni -0.02 -2.09 -1.28; Ni 0.59 0.31 -2.38; Ni 2.22 1.17 -0.65"}}, {"site_under_the_outermost_atoms_Å": 0.7, "sublattice": "B", "the_guest_lies": "in the site", "formation_energy_eV": {"rev-vdW-DF2": 0.42, "RPBE": 0.4, "BEEF-vdW": 0.42, "r²SCAN+rVV10": 0.39, "range": "0.03 eV, 7% of their mean size", "signs": "agree"}, "energy_over_that_at_3.8_Å_eV": {"rev-vdW-DF2": -0.41, "RPBE": -0.42, "BEEF-vdW": -0.43, "r²SCAN+rVV10": -0.43, "range": "0.02 eV, 5% of their mean size", "signs": "agree"}, "in_rev-vdW-DF2": {"move_off_the_site_Å": 0.26, "height_over_the_clean_face's_outermost_atoms_Å": -0.41, "nearest_neighbours_Å": {"Si": [2.32, 2.32, 2.34, 2.8], "Ni": [2.49, 2.5, 2.57, 2.64]}, "bader_charge_e": -0.13, "largest_move_of_a_film_atom_Å": 0.11, "it_and_its_neighbours_Å": "Cu 0.00 0.00 -0.41; Si -2.07 1.04 -0.62; Si -0.31 -2.30 -0.62; Si 2.06 1.09 -0.64; Ni 1.74 -1.11 -1.82; Ni 0.07 2.06 -1.82; Ni -2.24 -1.18 0.00; Ni -1.58 -0.83 -2.36; Si 0.35 0.18 -3.18"}}, {"site_under_the_outermost_atoms_Å": 3.8, "sublattice": "B", "the_guest_lies": "in the site", "formation_energy_eV": {"rev-vdW-DF2": 0.83, "RPBE": 0.82, "BEEF-vdW": 0.85, "r²SCAN+rVV10": 0.82, "range": "0.03 eV, 4% of their mean size", "signs": "agree"}, "in_rev-vdW-DF2": {"move_off_the_site_Å": 0.03, "height_over_the_clean_face's_outermost_atoms_Å": -3.78, "nearest_neighbours_Å": {"Si": [2.36, 2.36, 2.36, 2.37], "Ni": [2.53, 2.53, 2.55, 2.58, 2.58, 2.69, 2.73, 2.73]}, "bader_charge_e": -0.13, "largest_move_of_a_film_atom_Å": 0.09, "it_and_its_neighbours_Å": "Cu 0.00 0.00 -3.78; Si -2.07 -1.09 -3.53; Si 1.95 -1.12 -3.05; Si 0.17 2.24 -3.05; Si -0.36 -0.19 -6.12; Ni -1.79 1.13 -2.38; Ni -0.07 -2.12 -2.38; Ni 2.19 1.16 -4.38; Ni -0.13 2.02 -5.38; Ni 1.59 -1.25 -5.38; Ni 1.66 0.88 -1.85; Ni -0.65 -2.43 -4.84; Ni -2.37 0.83 -4.84"}}, {"site_under_the_outermost_atoms_Å": 4.4, "sublattice": "A", "the_guest_lies": "in the site", "formation_energy_eV": {"rev-vdW-DF2": 0.73, "RPBE": 0.71, "BEEF-vdW": 0.74, "r²SCAN+rVV10": 0.71, "range": "0.03 eV, 4% of their mean size", "signs": "agree"}, "in_rev-vdW-DF2": {"move_off_the_site_Å": 0.1, "height_over_the_clean_face's_outermost_atoms_Å": -4.37, "nearest_neighbours_Å": {"Si": [2.42, 2.42, 2.54, 2.64, 2.64], "Ni": [2.52, 2.52, 2.52, 2.58, 2.61, 2.62, 2.62, 2.71]}, "bader_charge_e": 0.02, "largest_move_of_a_film_atom_Å": 0.08, "it_and_its_neighbours_Å": "Cu 0.00 0.00 -4.37; Si 1.52 -1.34 -5.70; Si -0.25 2.01 -5.70; Ni 1.77 -1.14 -2.99; Ni 0.06 2.11 -2.99; Ni -2.16 -1.14 -3.75; Si 2.11 1.11 -3.48; Ni -0.50 -0.26 -6.88; Ni -0.49 -0.26 -1.82; Ni -0.51 -2.37 -5.37; Ni -2.24 0.92 -5.37; Si -0.26 -2.25 -3.03; Si -2.01 1.06 -3.03; Ni 1.71 0.90 -6.27"}}], "doubts": ["Some of these results are doubtful; see the notes after them."], "notes_on_the_results": {"doubts": ["The clean slab may be a magnet, as its test with spin gave no usable energy."]}, "run_times": ["rev-vdW-DF2 single points on a crystal at several volumes in VASP, 3 runs (1 to 12 atoms): 356 to 1,033 s each on 16 vCPUs (AMD EPYC).", "RPBE single points on a crystal at several volumes in VASP, 3 runs (1 to 12 atoms): 24 to 621 s each on 16 vCPUs (AMD EPYC).", "BEEF-vdW single points on a crystal at several volumes in VASP, 3 runs (1 to 12 atoms): 333 to 1,097 s each on 16 vCPUs (AMD EPYC).", "r²SCAN+rVV10 single points on a crystal at several volumes in VASP, 3 runs (1 to 12 atoms): 81 to 1,146 s each on 16 vCPUs (AMD EPYC).", "a search with the learned potential PET-MAD, 5 runs (60 atoms): 53 to 76 s each on 16 vCPUs (AMD EPYC).", "rev-vdW-DF2 relaxation of a slab in VASP, with the learned potential PET-MAD choosing the steps, 6 runs (60 atoms): 646 to 1,276 s each on 16 vCPUs (AMD EPYC, Intel Xeon).", "rev-vdW-DF2 single point on a slab in VASP, with Bader's charges by critic2, 5 runs (60 atoms): 440 to 827 s each on 16 vCPUs (AMD EPYC).", "RPBE, BEEF-vdW and r²SCAN+rVV10 single points on a slab in VASP, 5 runs (60 atoms): 1,571 to 3,356 s each on 16 vCPUs (AMD EPYC, Intel Xeon).", "rev-vdW-DF2 test for spin in VASP, 5 runs (60 atoms): 3,799 to 6,667 s each on 16 vCPUs (AMD EPYC, Intel Xeon)."]}